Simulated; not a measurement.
{"formula": "Zr2BeP", "space_group": "P2_1/m", "property": "relaxed structure and formation energy", "method": {"name": "r²SCAN", "program": "dft", "known_error": "On compounds other than oxides and halides in our tests, it missed measured formation enthalpies by 0.06 eV per atom and volumes by 1.6% on average. Its competing phases and elements may have used any of our builds. Put on one zero, their energies agreed within 0.13 meV per atom in nine of ten, but about one magnetic run in fifty ended in another state."}, "notes": ["A learned potential took the relaxation's first steps, and DFT finished it. No distortion of lower symmetry was looked for, except any that an order of spins or orbitals brings, so the crystal may be unstable against one.", "The hull is built from a list of measured and predicted phases of these elements, in the same method. Most of those were relaxed by a learned potential and then loosely by DFT, which in a few left the potential's cell as it was.", "In our tests the cohesive energies of 22 transition metals missed by 0.4 eV per atom on average, and a compound carries its elements' errors in proportion.", "The states at the Fermi level are averaged over about 0.1 eV.", "A label such as Zr1 counts that element's sites, in the structure's order.", "The formation energy is relative to ω-Zr (lower in r²SCAN than its usual form), hcp Be and black P (measured enthalpies usually start from red P or else from white P, which lies higher).", "Our list of phases has no other structure of this formula, so none was compared."], "values": {"formation_energy_eV_per_atom": -1.037, "energy_above_hull_meV_per_atom": 0, "cohesive_energy_eV_per_atom": 5.68, "band_gap_eV": 0.0, "states_at_fermi_level_per_eV_per_atom": 0.47, "unenhanced_sommerfeld_coefficient_mJ_per_K2_per_mol_of_atoms": 1.11, "density_g_per_cm3": 5.75, "volume_Å3_per_atom": 16.05, "magnetic_order": "none", "dimensions_of_bonding": 3, "is_polar": false, "nearest_neighbours_Å": {"Be–P": 2.21, "Zr–Be": 2.67}, "neighbours": {"Zr1": "4 Be (2 at 2.69, 1 at 2.76 and 1 at 2.81 Å), 3 P (2 at 2.69 and 1 at 2.78 Å) and 10 Zr at 3.27 to 3.72 Å", "Zr2": "3 Be (2 at 2.67 and 1 at 2.80 Å), 4 P (2 at 2.69, 1 at 2.77 and 1 at 2.79 Å) and 10 Zr at 3.26 to 3.72 Å", "Be": "2 P at 2.21 Å (107° apart) and 7 Zr at 2.67 to 2.81 Å", "P": "2 Be at 2.21 Å (107° apart) and 7 Zr at 2.69 to 2.79 Å"}, "shortest_distances_of_other_pairs_Å": {"Be–Be": 3.55}, "lowest_mixture_of_other_formulas": [{"formula": "Zr9Be2P4", "space_group": "P4/mbm", "share_of_atoms": 0.625, "formation_energy_eV_per_atom": -1.072, "structure_is_by_analogy": true}, {"formula": "Zr3Be4P2", "space_group": "C2/m", "share_of_atoms": 0.375, "formation_energy_eV_per_atom": -0.88, "structure_is_by_analogy": true}], "energy_above_that_mixture_meV_per_atom": -37}, "structure": {"cell": {"a": 5.191, "b": 3.554, "c": 7.41, "beta": 110.07}, "sites": [["Zr", "2e", 0.2187, 0.25, 0.4273], ["Zr", "2e", 0.7194, 0.25, 0.9271], ["Be", "2e", 0.643, 0.25, 0.2833], ["P", "2e", 0.1519, 0.25, 0.7837]], "relaxed_in": "r²SCAN", "before_relaxation": {"source": "a calculated one from the Open Quantum Materials Database", "space_group": "P2_1/m", "cell": {"a": 5.19, "b": 3.565, "c": 7.404, "beta": 110.13}, "sites": [["Zr", "2e", 0.2181, 0.25, 0.4271], ["Zr", "2e", 0.7199, 0.25, 0.927], ["Be", "2e", 0.6424, 0.25, 0.2835], ["P", "2e", 0.1532, 0.25, 0.7837]]}}, "notes_on_the_results": {"notes": ["Through its 3 P, Zr1 shares edges with 3 Zr, and corners with 12 Zr (Zr–P–Zr 73 to 146°). Through its 4 P, Zr2 shares edges with 5 Zr, and corners with 14 Zr (Zr–P–Zr 73 to 146°). That count leaves out Be.", "The relaxed crystal is itself among the listed phases, one from OQMD.", "No lower state came from starting with parallel spins."]}, "run_times": {"relaxation_and_ground_state": ["The learned potential PET-MAD, first guess at the structure, which DFT may not use (8 atoms): 8 s on 4 vCPUs (AMD EPYC).", "r²SCAN single point, 4 runs (8 atoms): from 4 s (240 k-points, light settings) to 24 s (240 k-points, spin-polarised, light settings) on 4 vCPUs, summing to 40 s.", "r²SCAN single point (8 atoms, 672 k-points): 10 s on 16 vCPUs (Intel Xeon).", "r²SCAN relaxation (8 atoms, 288 k-points, 6 steps): 7 s on 16 vCPUs (Intel Xeon).", "r²SCAN single point with band energies (8 atoms, 336 k-points, bands at 492 k-points): 6 s on 16 vCPUs (AMD EPYC).", "Together these used 9.3 vCPU-minutes."]}}